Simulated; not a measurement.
{"formula": "NiNb2O6", "space_group": "P-1", "property": "magnetic ground state among collinear orders", "method": {"name": "r²SCAN+U (U = 2.4 eV on Ni)", "program": "dft", "known_error": "On oxides and halides with a U in our tests, it told rightly whether a magnet has a net moment or is an antiferromagnet in 158 of 184, missed measured ordered moments by 0.3 μB on average, and gave an order to 10 of 11 that really have none. Its competing phases and elements may have used any of our builds. Put on one zero, their energies agreed within 0.13 meV per atom in nine of ten, but about one magnetic run in fifty ended in another state."}, "notes": ["The moments are spins alone, and a site's is that within a sphere whose radius is about 0.4 of its atom's shortest bond.", "A label such as Ni1 counts that element's sites, in the structure's order.", "In our tests on oxides of divalent Mn or Ni, the gap in r²SCAN with a U was mostly too narrow, by up to 1.8 eV."], "caution": "Some of these results are doubtful; see the notes after them.", "structure": {"cell": {"a": 5.011, "b": 7.447, "c": 9.219, "alpha": 102.29, "beta": 90.07, "gamma": 94.51}, "sites": [["Ni", "1a", 0, 0, 0], ["Ni", "2i", 0.0031, 0.9918, 0.3335], ["Nb", "2i", 0.1037, 0.5779, 0.7624], ["Nb", "2i", 0.4564, 0.7209, 0.1078], ["Nb", "2i", 0.4573, 0.7195, 0.4691], ["O", "2i", 0.1029, 0.8245, 0.8014], ["O", "2i", 0.1668, 0.8577, 0.4836], ["O", "2i", 0.1666, 0.8581, 0.1427], ["O", "2i", 0.2387, 0.5374, 0.2567], ["O", "2i", 0.2863, 0.5221, 0.5793], ["O", "2i", 0.288, 0.5251, 0.9273], ["O", "2i", 0.3304, 0.1595, 0.9964], ["O", "2i", 0.3337, 0.1636, 0.3823], ["O", "2i", 0.3404, 0.2121, 0.7]], "relaxed_in": "r²SCAN+U (U = 2.4 eV on Ni)", "starting_structure": "a guess, made by putting other elements into another crystal's structure, and relaxing or resizing it with learned potentials"}, "values": {"magnetic_order": "ferromagnetic", "kind_of_order_is_decided_in_this_method": false, "net_moment_μB_per_formula_unit": 2.0, "magnetisation_T": 0.21, "site_moments_μB": {"Ni1": 1.68, "Ni2": 1.7, "O1": 0.04, "O2": 0.05, "O3": 0.05, "O8": 0.03}, "list_of_orders": [{"order": "spins opposed in none of the Ni2–Ni2 pairs at 3.05 Å, none of the Ni1–Ni1 pairs at 5.01 Å and all of the Ni1–Ni2 pairs at 7.37 Å", "energy_meV_per_magnetic_atom": -0.1}, {"order": "spins opposed in all of the Ni2–Ni2 pairs at 3.05 Å, none of the Ni1–Ni1 pairs at 5.01 Å and all of the Ni1–Ni2 pairs at 7.37 Å", "energy_meV_per_magnetic_atom": 0.0}, {"order": "spins opposed in all of the Ni2–Ni2 pairs at 3.05 Å, none of the Ni1–Ni1 pairs at 5.01 Å and none of the Ni1–Ni2 pairs at 7.37 Å", "energy_meV_per_magnetic_atom": 0.0}, {"order": "parallel spins", "energy_meV_per_magnetic_atom": 0}]}, "ground_state": {"method": "r²SCAN+U", "program": "dft", "energy_above_hull_meV_per_atom": 79}, "notes_on_the_results": {"notes": ["By their coarse meshes of k-points, the list's energies can be several meV off.", "The lowest orders that were compared lie within 1 meV per magnetic atom of each other, so in this method the crystal would order only below about 10 K, if at all, unless other pairs of spins couple more strongly.", "The crystal lies 79 meV per atom above another structure of this formula, a measured one (COD 2002316) in space group Pbcn.", "The magnetic order is undecided, since the lowest states are too close to rank with confidence. One of them has opposed spins and no net moment, and the values are for another.", "No state is clearly lower than this one, of those found from 19 collinear starts. The list's distances and energies, per Ni, are from rougher runs with fewer k-points, on the structure relaxed from parallel spins. With the full k-points, and relaxed only where that promised a gain, the best other state lies 0.1 meV per Ni lower. That is so slight that parallel spins are shown by convention. The gap depends on the order: in r²SCAN+U and on the same k-points, another state, with opposed spins and no net moment, has a gap that is 0.07 eV wider. The list leaves out further states, from +0.4 up."]}}